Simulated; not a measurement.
{"fragment": "CNH2", "formula": "CH2N", "face": "θ-CuAl₂(101)", "about": "Part of a network of reactions for the thermal atomic layer deposition of CuAl2 on itself. The slab was cut from the crystal at rev-vdW-DF2's lattice (a = 6.044, c = 4.870 Å), and is 6.3 Å thick, with its lowest 42% of atoms held and Al and Cu outermost. In rev-vdW-DF2 its surface energy is 20% above that of the lowest face that was tried, (001), at chemical potentials midway between those of the film's equilibria with its two neighbouring solids. In rev-vdW-DF2's tests of this slab with Cl, CO and an adatom, a finer k-mesh than the energies' moved an energy of adsorption by up to 0.03 eV (2.5%), a wider cell (where the site was the same) by 0.01 eV (1.1%), and more held layers by 0.11 eV (10.4%), where the percentages are of those energies' mean size. By rev-vdW-DF2's static energies this ending would take up more Al even at the film's Al-poor limit, so a lone fragment here binds to a face that would probably be partly covered. The film is taken to be this form of the crystal, though it may grow in another, or be amorphous.", "method": "Plane-wave PAW DFT. rev-vdW-DF2 made the structures and vibrations, from starts that learned potentials proposed, and r²SCAN+rVV10, optB88-vdW and RPBE are single points on those structures. optB88-vdW is close kin to rev-vdW-DF2, so their agreement shows little, and RPBE has no dispersion, so it binds large fragments too weakly. A star marks what is adsorbed. Each fragment is alone in its cell on a clean face, where a film that grows is crowded and rough. Energies are electronic, with no zero-point energy unless they say so. The slab is Al48Cu24, with its lowest 30 atoms held, in a cell of 1.41 nm² by 22.5 Å, with a dipole correction. Its k-mesh is 2×2 shifted for structures and 3×3 shifted for energies, which are extrapolated from a Gaussian smearing of 0.2 eV. Each energy had a search for lower electronic states. rev-vdW-DF2's also tested for a magnet, and the other methods have spin only where it found one. Free molecules and solids were relaxed in rev-vdW-DF2 too, in cells and meshes of their own, and each method has one cutoff for them and the slab. Atoms count as bonded within 1.22 times the sum of their covalent radii plus 0.1 Å, and hollows of different stacking aren't told apart. Wavenumbers are with the slab held still, so by the reduced mass the stretch of a bond to one of its atoms is too low, by up to about half where that atom is much the lighter.", "search": "The learned potential PET-MAD relaxed 40 starts, which were made by docking it at random sites. It then tried 16 changes to the lowest. Another learned potential relaxed 96 more starts. DFT relaxed 6 of the proposed structures.", "known_errors": ["Against 9 binding energies of H, O and small molecules on Ru, Rh and Ir, derived from measurements, the mean absolute error was 0.33 eV (29% of the mean size) in rev-vdW-DF2, 0.49 (43%) in r²SCAN+rVV10, 0.33 (29%) in optB88-vdW and 0.29 (25%) in RPBE. In rev-vdW-DF2, all of them were too strong. RPBE's error is mostly that of NH₃ and two alkanes, which it binds too weakly or not at all. In rev-vdW-DF2, 7 differences between them of over 0.2 eV (0.61 on average) were 25% off, and 100% had the right sign. So rev-vdW-DF2 missed our pass mark (0.2 eV and 25%, with differences under 50% off and 85% right in sign). Trends between faces are barely tested. No measured case had a halogen, a precursor or a large ligand, or was on Mo or a compound.", "A random 75 early fragments were searched again, about three times as hard and from another seed. In rev-vdW-DF2 that found a state over 0.1 eV lower (3% of a mean formation energy) in 6 of them, by at most 0.8 eV. The larger ones among them had had about 50 to 65 starts on PET-MAD, where later ones have 112."], "formation_energy_eV": {"reaction": "CH4(g) + NH3(g) → CNH2* + 2.5 H2(g)", "rev-vdW-DF2": 2.02, "r²SCAN+rVV10": 2.22, "optB88-vdW": 1.95, "RPBE": 2.89, "range": "0.94 eV, 41% of their mean size (0.27 eV without RPBE)", "signs": "agree"}, "in_rev-vdW-DF2": {"bonded": "C to 3 Al; N to 1 Al", "bonds_to_the_slab_Å": {"C1–Al(s)": [1.99, 2.03, 2.06], "N2–Al(s)": [2.03]}, "own_bonds_Å": {"C1–N2": 1.49, "N2–H3": 1.04, "N2–H4": 1.03}, "bader_charge_e": -2.08, "bader_charges_e": {"C1": -1.59, "N2": -1.22, "H3": 0.35, "H4": 0.37}, "work_function_eV": {"clean": 4.6, "with_it": 4.21}, "largest_move_of_a_slab_atom_Å": 0.43, "poses_and_their_eV_above_it_on_the_structures_mesh": [["C to 3 Al; N to 1 Al", 0.0], ["C to 2 Al and 1 Cu", 0.33], ["C to 1 Al and 1 Cu", 0.34], ["C to 2 Al and 1 Cu", 0.37]], "structure_Å": "C1 0.00 0.00 0.06; N2 -0.23 -1.07 1.06; H3 0.66 -1.55 1.31; H4 -0.65 -0.71 1.93; Al(s) 0.71 -0.59 -1.79; Al(s) -1.53 1.17 -0.44; Al(s) 1.37 1.50 0.01; Al(s) -1.49 -2.24 -0.03"}, "run_times": ["a search for a fragment's poses with the learned potential PET-MAD (76 atoms): 203 s on 16 vCPUs (Intel Xeon).", "relaxations with a learned potential, and not DFT (76 atoms): 12 s on one shared H100.", "rev-vdW-DF2 relaxation of a slab, 7 runs (72 to 76 atoms): 53 to 109 s each on 16 vCPUs (AMD EPYC, Intel Xeon).", "rev-vdW-DF2 single point on a slab, with a search for lower electronic states, 3 runs (72 to 76 atoms): 18 to 612 s each on 16 vCPUs (AMD EPYC, Intel Xeon).", "r²SCAN+rVV10 single point on a slab, with a search for lower electronic states, 2 runs (72 to 76 atoms): 133 to 152 s each on 16 vCPUs (AMD EPYC, Intel Xeon).", "optB88-vdW single point on a slab, with a search for lower electronic states, 2 runs (72 to 76 atoms): 28 to 54 s each on 16 vCPUs (AMD EPYC).", "RPBE single point on a slab, with a search for lower electronic states, 2 runs (72 to 76 atoms): 21 to 48 s each on 16 vCPUs (AMD EPYC).", "rev-vdW-DF2 force constants of an adsorbate by finite differences in the DFT code (76 atoms): 577 s on 16 vCPUs (AMD EPYC)."]}